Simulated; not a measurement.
{"formula": "Bi2MgPtO6", "space_group": "P2_1/c", "property": "spin–orbit splittings at the band edges", "method": {"name": "r²SCAN with spin–orbit coupling", "program": "dft", "known_error": "In our tests on 11 semiconductors with no atom heavier than tellurium, r²SCAN's split-off energies were typically 5% under the measured ones (in Carrier and Wei, arXiv:cond-mat/0403409), while its gaps are usually too narrow, and its spin splittings have had only one test against measurement (Sakano et al., arXiv:1205.3005)."}, "notes": ["The bands, and so the gap, were made self-consistent with spin–orbit coupling, with no atom moved.", "The crystal has an inversion, which with time reversal keeps every level twofold, so no band's spins are split.", "Coordinates of k are in the reciprocal axes of the conventional cell.", "The remaining notes are on the crystal's structure and ground state.", "In our tests on compounds of Rh, Ir, Pd, Pt or Au with oxygen or a halogen, the gap in r²SCAN was typically 30 to 50% narrower than HSE06's, which may itself be too wide.", "With spin–orbit coupling a gap in r²SCAN is usually too narrow, so it needn't be nearer the real one than the gap without."], "values": {"r²SCAN_gap_without_the_coupling_eV": 1.81, "r²SCAN_gap_with_the_coupling_eV": 1.7, "valence_top_at": "zone-boundary point k = (0.5, 0, 0)", "conduction_bottom_at": "zone-boundary point k = (0.5, 0.5, −0.5)", "valence_spin_splitting_meV": 0, "valence_spin_splitting_coefficient_α_eV_Å": 0, "conduction_spin_splitting_meV": 0, "conduction_spin_splitting_coefficient_α_eV_Å": 0}, "structure": {"cell": {"a": 5.541, "b": 5.76, "c": 9.509, "beta": 123.99}, "sites": [["Bi", "4e", 0.2332, 0.0658, 0.7281], ["Mg", "2a", 0, 0, 0], ["Pt", "2d", 0.5, 0, 0.5], ["O", "4e", 0.1632, 0.0387, 0.2563], ["O", "4e", 0.2076, 0.6806, 0.0215], ["O", "4e", 0.3447, 0.2259, 0.0615]], "relaxed_in": "r²SCAN", "starting_structure": "a calculated one from the Alexandria database"}, "ground_state": {"method": "r²SCAN", "program": "dft", "energy_above_hull_meV_per_atom": 20, "magnetic_order": "none"}, "notes_on_the_results": {"notes": ["Without the coupling, neither edge is a threefold level that lies clear of the other bands, so no split-off energy is given."]}, "run_times": {"this_property": ["r²SCAN+SOC single point with band energies (20 atoms, 36 k-points, with a search for the band edges over many further k-points): 24 s on 16 vCPUs (AMD EPYC)."]}}